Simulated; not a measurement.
{"formula": "V2O3", "space_group": "P2_1/c", "property": "relaxed structure and formation energy", "method": {"name": "r²SCAN+U (U = 1 eV on V)", "program": "dft", "known_error": "On oxides and halides with a U in our tests, it missed measured formation enthalpies by 0.03 eV per atom and volumes by 1% on average. Its competing phases and elements may have used any of our builds. Put on one zero, their energies agreed within 0.13 meV per atom in nine of ten, but about one magnetic run in fifty ended in another state."}, "notes": ["A learned potential took the relaxation's first steps, and DFT finished it. No distortion of lower symmetry was looked for, except any that an order of spins or orbitals brings, so the crystal may be unstable against one.", "The hull is built from a list of measured and predicted phases of these elements, in the same method. Most of those were relaxed by a learned potential and then loosely by DFT, which in a few left the potential's cell as it was.", "The energies of the metals with a U, and of O₂, F₂ and Cl₂, each have a shift that is fitted to measured formation enthalpies.", "A label such as V1 counts that element's sites, in the structure's order.", "The formation energy is relative to V's fitted energy and O₂'s fitted energy.", "In our tests on oxides, the gap in r²SCAN with a U missed measured ones by 0.5 eV on average, and was about as often too wide as too narrow.", "r²SCAN+U can choose the wrong magnetic order, or give one to a crystal that really has none."], "caution": "Some of these results are doubtful; see the notes after them.", "structure": {"cell": {"a": 3.69, "b": 11.855, "c": 5.369, "beta": 108.01}, "sites": [["V", "4e", 0.1135, 0.1598, 0.1727], ["V", "4e", 0.3397, 0.0507, 0.7122], ["O", "4e", 0.1751, 0.5051, 0.818], ["O", "4e", 0.1814, 0.1932, 0.5425], ["O", "4e", 0.4283, 0.6093, 0.4139]], "relaxed_in": "r²SCAN+U (U = 1 eV on V)", "before_relaxation": {"source": "a calculated one from the Materials Project", "space_group": "P2_1/c", "cell": {"a": 3.777, "b": 12.036, "c": 5.481, "beta": 108.24}, "sites": [["V", "4e", 0.1122, 0.159, 0.1729], ["V", "4e", 0.3401, 0.0498, 0.7114], ["O", "4e", 0.1743, 0.5049, 0.8185], ["O", "4e", 0.1806, 0.1938, 0.5414], ["O", "4e", 0.4303, 0.6083, 0.414]]}}, "values": {"formation_energy_eV_per_atom": -2.418, "energy_above_hull_meV_per_atom": 99, "band_gap_eV": 1.0, "gap_is_direct": false, "least_direct_gap_eV": 1.05, "density_g_per_cm3": 4.46, "volume_Å3_per_atom": 11.17, "magnetic_order": "antiferromagnetic", "kind_of_order_is_decided_in_this_method": false, "net_moment_μB_per_formula_unit": 0.0, "dimensions_of_bonding": 3, "is_polar": false, "nearest_neighbours_Å": {"V–O": 1.92}, "neighbours": {"V1": "5 O at 1.92 to 2.09 Å", "V2": "6 O at 1.92 to 2.16 Å [VO₆ octahedron, uneven bonds, angles 78 to 111°]", "O1": "4 V at 1.92 to 2.12 Å", "O2": "3 V (2 at 1.92 and 1 at 1.96 Å)", "O3": "4 V at 1.98 to 2.16 Å"}, "shortest_distances_of_other_pairs_Å": {"V–V": 3.04}, "lowest_mixture_of_other_formulas": [{"formula": "V3O5", "space_group": "P-1", "share_of_atoms": 0.533, "formation_energy_eV_per_atom": -2.519, "structure_is_from": "the Materials Project"}, {"formula": "V3O4", "space_group": "I4_1md", "share_of_atoms": 0.467, "formation_energy_eV_per_atom": -2.413, "structure_is_by_analogy": true}], "energy_above_that_mixture_meV_per_atom": 52}, "measured": ["Measured on V2O3 (C2/c): band gap 0.6 eV (at an unstated temperature).", "Measured on V2O3 (monoclinic, antiferromagnetic insulator, C2/c): band gap 0.75 eV (single crystal, optical conductivity).", "Measured on V2O3 (phase not stated): band gap 0.66 eV (70 K).", "Measured on V2O3 (corundum, R-3c): density 4.87 g/cm³ (given as specific gravity).", "Measured on V2O3 (R-3c): density 4.87 g/cm³ (293 K).", "Measured on V2O3 (hexagonal, R-3c): formation enthalpy -1218.8 kJ/mol (298 K).", "Measured on V2O3 (Al2O3 type, R-3c): formation enthalpy -1238 kJ/mol.", "Measured on V2O3 (R-3c): formation enthalpy -296 kcal/mol (298 K).", "Measured on V2O3 (monoclinic, C2/c): optical gap 0.66 eV (low-temperature insulating phase).", "Measured on V2O3 (R-3c): volume 9.86 Å³/atom (diffraction).", "Measured on V2O3 (R-3c): volume 9.88 Å³/atom (diffraction)."], "notes_on_the_results": {"notes": ["The lowest orders lie so close that the rougher and the final runs rank them differently, so the kind of order isn't decided.", "Through its 5 O, V1 shares edges with 3 V, and corners with 7 V (V–O–V 102 to 136°). Through its 6 O, V2 shares edges with 6 V, and corners with 5 V (V–O–V 102 to 146°).", "The crystal lies 99 meV per atom above another structure of this formula, a measured one (COD 1532125) in space group C2/c. That structure has a formation energy of −2.517 eV per atom and 10.1 Å³ per atom, and is listed with 10 atoms in its primitive cell. On its own mesh of k-points, that structure's gap is 0.8 eV in r²SCAN+U (a full calculation may find another magnetic order, and a gap that differs by about 1 eV).", "Occupations of the d shells' natural orbitals, out of 1 for each spin, with U = 1 eV on V: V1, majority 0.98, 0.95, 0.27, 0.24, 0.21 and minority 0.21, 0.16, 0.11, 0.08, 0.07; V2, majority 0.98, 0.94, 0.28, 0.22, 0.20 and minority 0.22, 0.20, 0.12, 0.08, 0.07.", "The electrons with a U may settle in several states, and this is the lowest that a search found in this cell.", "The band gap is indirect, from a point near k = (0.5, 0.04, −0.33) to a point near k = (0.42, 0.11, 0.08). The least direct gap lies at a point near k = (0.5, 0, −0.17). Here k is in the reciprocal axes of the conventional cell."]}, "run_times": {"relaxation_and_ground_state": ["The learned potential PET-OMat, first guess at the structure, which DFT may not use (20 atoms): 10 s on 4 vCPUs (AMD EPYC).", "r²SCAN+U single point, 15 runs (20 atoms): from 20 s (24 k-points, spin-polarised, light settings) to 74 s (60 k-points, spin-polarised, light settings) on 4 vCPUs (Intel Xeon), summing to 12 min.", "r²SCAN+U single point, 49 runs (spin-polarised): from 7 s (20 atoms, 80 k-points, light settings) to 95 s (20 atoms, 192 k-points) on 16 vCPUs, summing to 14 min.", "r²SCAN+U search for the lowest filling of the orbitals, 2 runs (20 atoms, spin-polarised, light settings): 26 s (12 k-points) and 62 s (10 k-points) on 4 vCPUs (Intel Xeon).", "r²SCAN+U relaxation, 4 runs (spin-polarised): from 18 s (20 atoms, 48 k-points, 6 steps) to 37 s (20 atoms, 80 k-points, 5 steps) on 16 vCPUs, summing to 1.9 min.", "r²SCAN+U single point with band energies, 3 runs (20 atoms, 176 k-points, spin-polarised): from 30 s (bands at 17 k-points) to 35 s (bands at 110 k-points) on 16 vCPUs (AMD EPYC), summing to 96 s.", "Together these used 5.6 vCPU-hours."]}}